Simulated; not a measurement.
{"material": "amorphous Al₇₄Hf₁₆Lu₁₀ oxide", "nominal_atomic_percent": {"Al": 28.68, "Hf": 6.2, "Lu": 3.88, "O": 61.24}, "how_its_cells_were_made": "The learned potential PET-MAD-S 1.6 cooled 6 melts of about 99 atoms (starting temperature 3100 to 3400 K) at 69 to 76 K/ps, with its pressure corrected to DFT's, to 45% of their starting temperature, and then to 300 K in a few ps. VASP, in r²SCAN+rVV10 without spin, then relaxed each glass's atoms and volume at 0 K. Springs kept the hot anions from pairing. So fast a quench leaves more disorder than a real glass has, and the composition may really crystallise or unmix.", "cell": "Number 5 of 6. One cell's values scatter about the glass's.", "atoms_in_the_cell": {"Al": 28, "Hf": 6, "Lu": 4, "O": 60}, "structure": {"method": "A learned potential's quench, last relaxed in r²SCAN+rVV10 by our DFT code.", "cubic_cell_side_angstrom": 10.495, "positions_angstrom": {"Al": [[0.46, 7.81, 2.93], [0.73, 3.86, 9.04], [7.78, 7.81, 1.29], [9.0, 9.42, 8.15], [0.79, 8.97, 5.71], [9.49, 6.68, 9.39], [6.4, 4.05, 3.54], [3.43, 3.87, 9.66], [5.54, 2.42, 6.26], [3.63, 0.4, 5.46], [3.94, 6.31, 7.86], [9.0, 3.5, 4.09], [1.61, 8.32, 8.49], [7.33, 6.79, 7.28], [7.11, 1.05, 3.59], [5.87, 9.31, 2.31], [8.94, 9.76, 3.37], [3.1, 8.92, 1.54], [7.96, 4.79, 0.81], [0.29, 9.28, 0.35], [10.38, 5.31, 2.53], [7.86, 2.38, 8.95], [1.96, 6.51, 0.14], [4.11, 4.92, 5.02], [2.3, 2.84, 6.85], [8.14, 10.42, 0.51], [8.56, 6.39, 4.8], [9.35, 4.37, 7.16]], "Hf": [[2.0, 1.27, 10.38], [1.57, 2.58, 3.97], [9.8, 2.06, 1.42], [4.89, 5.88, 1.75], [4.09, 1.82, 2.12], [6.04, 4.58, 8.65]], "Lu": [[3.62, 8.01, 4.71], [9.62, 1.31, 6.37], [6.86, 9.73, 5.78], [1.22, 5.75, 5.71]], "O": [[5.7, 6.6, 8.01], [4.78, 9.52, 5.77], [6.11, 1.22, 5.14], [2.22, 2.58, 8.67], [9.27, 9.6, 9.88], [9.54, 6.67, 3.34], [6.36, 2.67, 7.88], [8.22, 1.55, 10.44], [1.38, 8.77, 1.71], [0.4, 2.71, 10.36], [0.37, 4.42, 3.95], [5.76, 0.68, 2.41], [4.23, 8.93, 2.87], [6.2, 7.4, 1.97], [3.76, 2.45, 0.15], [6.87, 9.29, 0.72], [1.57, 9.84, 9.45], [9.64, 5.89, 6.11], [3.3, 1.34, 3.96], [3.86, 1.83, 6.57], [7.83, 4.94, 4.21], [1.23, 7.68, 6.9], [3.34, 0.08, 0.96], [0.93, 6.28, 1.62], [1.2, 1.81, 5.84], [7.15, 9.33, 3.57], [9.35, 4.16, 1.68], [9.34, 2.7, 8.11], [8.35, 6.47, 0.28], [1.97, 2.33, 2.0], [0.99, 4.15, 7.23], [4.04, 4.46, 8.02], [8.5, 0.54, 2.17], [10.31, 9.04, 4.2], [3.58, 6.27, 6.14], [4.76, 3.64, 2.73], [6.69, 4.94, 1.94], [10.3, 9.76, 7.02], [3.41, 7.2, 0.99], [7.43, 3.89, 9.93], [2.9, 7.2, 8.92], [10.14, 2.15, 3.43], [7.45, 7.51, 5.69], [0.51, 7.56, 9.83], [2.32, 9.72, 5.42], [4.39, 6.04, 3.7], [7.54, 2.72, 3.31], [0.37, 0.46, 0.95], [5.54, 3.95, 5.3], [4.81, 4.95, 10.35], [9.05, 3.25, 5.78], [2.66, 3.94, 5.22], [9.91, 5.1, 8.89], [2.0, 4.87, 9.96], [7.65, 5.09, 7.51], [7.84, 0.08, 7.56], [9.31, 8.65, 1.8], [8.53, 7.68, 8.26], [8.5, 0.43, 4.74], [1.63, 7.3, 4.21]]}}, "density": {"method": "The volume that VASP's r²SCAN+rVV10 gave after the learned potential's quench.", "known_error": "It was 4% from the measured density (root mean square) in 45 oxide glasses and dense films.", "g_per_cm3": 5.01}, "thermal_conductivity": {"method": "Calculated by the harmonic theory of Allen and Feldman, in r²SCAN+rVV10 without spin, by our plane-wave PAW DFT code. That relaxed the cell's atoms again at its volume, to 0.003 eV/Å, and found its force constants by perturbation theory, at 500 eV and Γ. They were interpolated to 4×4×4 wavevectors, with the long-ranged forces of the Born charges. A mode's diffusivity sums its couplings to the others by the heat flux, and we gave that sum's delta function a Gaussian's standard deviation of 1.4 meV, which is four spacings of the lower half of the modes. The modes have Bose–Einstein statistics, and the structure is frozen at every temperature. Anharmonicity, the long free paths of sound waves, any electrons' heat and a film's interfaces are left out.", "known_error": "It usually reads low, and it failed its check on films. For about 55 bulk oxide glasses at room temperature, it gave a median 0.8 of the measured value, and 0.65 to 1.1 for eight in ten. About a quarter of those were measured as diffusivities, which we multiplied by our own heat capacities. For 19 oxide and nitride films the median was 0.8 too, but that range was 0.5 to 1.6, and it predicted the changes between one laboratory's films no better than assuming none. In–Zn and In–Ga–Zn oxides read 0.45 to 0.75, and no oxide of Hf or Zr could be checked. Other temperatures are nearly unchecked, and the cold values can be much lower still, as Si₃N₄'s was at 100 K.", "at_300_k_w_per_m_k": 1.02, "along_x_y_and_z_at_300_k_w_per_m_k": [1.06, 1.0, 0.982], "by_temperature_w_per_m_k": {"100 K": 0.398, "150 K": 0.617, "200 K": 0.79, "250 K": 0.919, "300 K": 1.02, "400 K": 1.14, "500 K": 1.21, "600 K": 1.25}}, "dielectric_response": {"method": "Perturbation theory in r²SCAN+rVV10 by our DFT code, on a shifted 2×2×2 mesh, with the ions' part from the harmonic modes at Γ. One soft mode can dominate that part in a cell.", "known_error": "These weren't themselves checked against measurements. In 356 oxide cells both constants were a median 2% above those of a method in VASP, whose static constant erred by about 25% against measured oxides. That one was 1.6 to 1.8 times too high for five of nine films with much La or Zr, and only 0.4 to 0.6 of the four highest measured constants, those of Nb₂O₅, SrTa₂O₆, LaLuO₃ and a bismuth borate.", "electronic_dielectric_constant": 3.12, "static_dielectric_constant": 10.7, "mean_born_charges_e": {"Al": 2.83, "Hf": 4.46, "Lu": 3.51, "O": -2.0}}, "run_times": ["r²SCAN+rVV10 relaxation, perturbation theory with a field and Allen–Feldman sums in our DFT code (98 atoms): 418 s on 16 vCPUs (AMD EPYC)."]}